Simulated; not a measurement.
{"material": "amorphous Ge₂₂Te₄₆Se₃₂", "family": "infrared chalcogenide glasses", "design": {"base": "Te", "second": "Se", "second_percent": 32, "third": "Ge", "third_percent": 22, "fourth": null, "fourth_percent": 0}, "nominal_atomic_percent": {"Ge": 22.0, "Se": 32.0, "Te": 46.0}, "method": "One cell of this glass, which learned potentials quenched from the melt and DFT then relaxed. One cell's values scatter about the glass's. The melts were cooled under a load, which was chosen to bring six trial glasses near their measured densities. So fast a quench leaves more disorder than a real glass has, and the composition may really crystallise or unmix. VASP then calculated the cells in r²SCAN+rVV10 at one k-point, without spin. A cell counts as relaxed if no force is over 0.15 eV/Å. A learned potential proposes how the ions follow a strain or a field, and directions in which it slides are pinned. That can leave one cell's modulus a fifth too high. The moduli are Voigt's averages, an upper bound. Neighbours are counted within 0.4 Å of the sum of their covalent radii but not across four-membered rings, and their means are over the atoms. The mean bond length averages each kind of bond's median. The formation energy is from the elements' crystals and molecules, whose runs had their own cutoff and k-meshes, with no correction. The electrons' responses are plain r²SCAN's. The spectrum is of independent electrons on a finer mesh, with the empty bands raised by HSE06's shift. Tauc's line is fitted where α is 100,000 to 400,000 per cm. The index is at 1550 nm, from that spectrum alone. The index leaves out the defects' absorption, below the Tauc gap or under 0.25 eV in r²SCAN. A nearly gapless cell's index can be a fifth from the others'.", "check_against_measurements": {"summary": "Against measurements on chalcogenide films and glasses, this method's mean error, and its root-mean-square error in a change, were: density 3% low and 4% (32 cases, and 1 with no value); Young's modulus 14% low and 20% (32 cases); index 7% high and 11% (18 cases); dielectric constant κ 4% high and 24% (8 cases, and 2 with no value); Tauc gap 22% low and 29% (27 cases). Over amorphous materials of all sorts, they were 1% high and 2% for 50 bond lengths, and 1% high and 13% for 53 coordination numbers. Between like materials the Tauc gap did no better than predicting no change. There were too few cases to judge dielectric constant κ. No formation energy or thermal conductivity was compared.", "properties": {"density": {"bar": "met", "least_change_taken_as_resolved": "10%"}, "Young's modulus": {"bar": "missed, with an error in a change of 20%, against a bar of 13% and 44% for predicting no change", "least_change_taken_as_resolved": "22%"}, "refractive index": {"bar": "missed, with an error in a change of 11%, against a bar of 3.5% and 22% for predicting no change", "least_change_taken_as_resolved": "13%"}, "mean bond length": {"bar": "missed, with an error in a change of 2.7% among films, against a bar of 2% and 22% for predicting no change", "least_change_taken_as_resolved": "4%"}, "mean coordination number": {"bar": "missed, with an error in a change of 13% (15% among films), against a bar of 10% and 69% for predicting no change", "least_change_taken_as_resolved": "17%"}}, "failed": {"Tauc gap, between like materials": "an error in a change of 29%, against a bar of 9% and 24% for predicting no change"}}, "atoms_in_the_cell": {"Ge": 22, "Se": 32, "Te": 46}, "density_g_per_cm3": 4.971, "youngs_modulus_gpa": 17.125, "mean_coordination": 2.46, "mean_bond_length_angstrom": 2.558, "formation_energy_ev_per_atom": -0.048, "refractive_index": 3.351, "tauc_gap_ev": 1.061, "bulk_modulus_gpa": 13.705, "shear_modulus_gpa": 6.629, "electronic_dielectric_constant": 10.55, "hse06_gap_between_levels_at_gamma_ev": 1.231, "failures": [], "structure_from_the_learned_potential": {"cubic_cell_side_angstrom": 14.93, "positions_angstrom": {"Ge": [[3.433, 8.021, 10.39], [6.129, 2.383, 14.267], [1.152, 6.778, 1.797], [7.025, 14.105, 1.062], [7.616, 3.928, 7.592], [14.588, 14.563, 13.394], [6.164, 9.952, 11.36], [0.625, 4.677, 12.77], [12.68, 6.299, 7.011], [2.889, 4.96, 3.532], [9.435, 11.25, 10.628], [11.46, 8.796, 9.111], [9.585, 3.973, 14.46], [12.974, 2.812, 13.165], [2.62, 1.661, 5.222], [13.144, 8.048, 3.686], [3.977, 5.091, 8.223], [0.789, 5.477, 9.247], [6.764, 13.486, 9.911], [9.22, 0.75, 8.629], [5.88, 0.658, 7.178], [9.119, 12.886, 2.98]], "Se": [[7.271, 4.469, 14.106], [4.937, 9.684, 9.343], [7.665, 0.565, 14.127], [10.419, 6.165, 14.927], [1.111, 0.792, 6.875], [2.296, 3.683, 9.453], [2.655, 4.005, 5.702], [14.069, 8.02, 1.495], [8.116, 0.084, 6.621], [8.395, 12.182, 0.825], [13.871, 4.596, 14.482], [8.225, 12.036, 8.732], [9.701, 3.08, 8.55], [2.415, 7.291, 3.783], [11.12, 7.169, 10.838], [14.729, 2.775, 11.532], [11.175, 14.345, 8.474], [4.763, 0.596, 5.084], [9.51, 12.822, 12.393], [0.292, 6.558, 11.335], [1.063, 4.404, 2.093], [12.68, 0.709, 14.305], [2.245, 7.354, 14.698], [7.91, 0.521, 10.583], [7.885, 14.916, 3.138], [13.471, 8.368, 7.898], [14.44, 13.981, 11.034], [14.325, 9.672, 4.992], [8.424, 9.199, 11.285], [5.74, 2.692, 8.407], [11.716, 10.956, 9.973], [4.875, 13.933, 8.548]], "Te": [[7.41, 6.303, 8.68], [5.356, 5.893, 10.544], [9.908, 2.246, 1.442], [3.073, 5.027, 13.727], [10.586, 3.231, 5.41], [1.652, 1.076, 14.261], [4.963, 2.124, 1.689], [11.744, 12.159, 13.45], [0.204, 11.79, 8.403], [9.587, 8.942, 7.328], [11.163, 9.655, 14.368], [4.705, 11.009, 14.755], [14.191, 0.407, 3.313], [1.896, 1.172, 2.742], [2.434, 11.469, 6.776], [0.419, 11.051, 3.075], [8.352, 11.291, 4.875], [5.157, 8.518, 13.253], [5.147, 11.521, 3.915], [2.123, 7.287, 7.917], [10.657, 3.395, 12.152], [7.047, 8.085, 2.026], [13.832, 5.786, 4.766], [1.889, 11.447, 12.604], [4.206, 9.556, 2.141], [11.18, 11.148, 5.401], [0.654, 10.102, 10.506], [4.625, 2.6, 12.109], [5.897, 12.448, 12.124], [6.57, 7.3, 4.654], [9.469, 6.421, 2.348], [5.406, 9.496, 5.941], [11.753, 3.762, 2.912], [4.517, 13.672, 1.365], [5.208, 4.826, 2.337], [1.0, 13.018, 4.941], [11.704, 12.974, 3.242], [12.659, 8.077, 12.649], [14.035, 1.871, 5.682], [0.015, 12.183, 14.519], [3.375, 0.168, 12.319], [10.115, 6.313, 6.433], [13.045, 0.745, 9.707], [7.813, 3.732, 4.962], [10.658, 8.886, 3.517], [13.463, 4.325, 8.471]]}}, "structure_relaxed_by_dft": {"cubic_cell_side_angstrom": 14.946, "positions_angstrom": {"Ge": [[3.224, 8.146, 10.489], [6.242, 2.418, 14.281], [1.008, 6.735, 1.642], [7.249, 14.127, 1.026], [7.649, 3.934, 7.714], [14.515, 14.51, 13.234], [6.064, 10.041, 11.457], [0.531, 4.596, 12.665], [12.663, 6.3, 6.971], [2.92, 4.991, 3.318], [9.446, 11.301, 10.657], [11.4, 8.738, 9.141], [9.636, 4.123, 14.4], [12.893, 2.736, 13.004], [2.736, 1.742, 5.155], [13.164, 8.069, 3.681], [3.993, 5.207, 8.285], [0.754, 5.475, 9.209], [6.798, 13.529, 10.09], [9.259, 0.715, 8.639], [5.9, 0.665, 7.308], [9.216, 12.851, 3.035]], "Se": [[7.317, 4.523, 13.943], [4.812, 9.769, 9.464], [7.769, 0.583, 14.093], [10.402, 6.285, 0.117], [1.137, 0.925, 6.76], [2.298, 3.723, 9.428], [2.993, 4.099, 5.525], [13.973, 8.04, 1.436], [8.106, 0.095, 6.658], [8.523, 12.144, 0.849], [13.827, 4.443, 14.405], [8.176, 12.08, 8.795], [9.749, 3.042, 8.549], [2.394, 7.325, 3.528], [11.018, 7.082, 10.815], [14.673, 2.713, 11.395], [11.21, 14.301, 8.355], [4.81, 0.53, 5.209], [9.743, 13.003, 12.272], [0.167, 6.522, 11.296], [0.986, 4.364, 2.044], [12.498, 0.586, 14.016], [1.934, 7.212, 14.441], [8.018, 0.566, 10.628], [8.098, 0.008, 3.088], [13.421, 8.357, 7.916], [14.511, 13.898, 10.844], [14.346, 9.702, 4.99], [8.347, 9.314, 11.406], [5.757, 2.711, 8.509], [11.697, 10.913, 9.951], [4.894, 14.028, 8.754]], "Te": [[7.419, 6.287, 8.846], [5.328, 5.818, 10.634], [10.015, 2.293, 1.254], [2.926, 4.929, 13.705], [10.548, 3.098, 5.319], [1.337, 1.155, 14.332], [5.27, 2.261, 1.766], [11.834, 12.03, 13.411], [0.278, 11.629, 8.383], [9.51, 8.873, 7.377], [11.002, 9.608, 14.343], [4.578, 10.896, 14.919], [14.349, 0.425, 3.206], [2.034, 1.234, 2.65], [2.651, 11.781, 6.921], [0.574, 10.979, 3.103], [8.345, 11.339, 4.95], [5.029, 8.555, 13.309], [5.341, 12.195, 3.883], [2.075, 7.337, 7.928], [10.616, 3.543, 12.064], [7.037, 8.128, 2.307], [13.895, 5.809, 4.755], [1.946, 11.278, 12.745], [4.385, 9.798, 2.821], [11.199, 11.045, 5.454], [0.68, 9.997, 10.57], [4.624, 2.344, 12.215], [5.971, 12.514, 12.343], [6.684, 7.304, 4.982], [9.381, 6.313, 2.47], [4.853, 9.323, 5.691], [11.743, 3.783, 2.908], [4.709, 13.69, 1.509], [5.193, 5.017, 2.024], [1.089, 13.0, 4.94], [11.764, 13.0, 3.429], [12.492, 8.005, 12.664], [14.164, 2.037, 5.467], [0.023, 12.205, 14.497], [3.485, 14.92, 13.064], [10.084, 6.29, 6.446], [13.193, 0.604, 9.396], [7.803, 3.825, 5.074], [10.644, 8.846, 3.597], [13.481, 4.293, 8.381]]}}, "run_times": ["melt and quench on a learned NEP in LAMMPS, and an anneal on PET-MAD-S 1.6, 6 runs (100 atoms): 1,061 to 1,661 s each on 4 vCPUs (AMD EPYC).", "r²SCAN+rVV10 relaxation in VASP, 6 runs (100 atoms): 505 to 2,236 s each on 16 vCPUs (AMD EPYC, Intel Xeon).", "r²SCAN response to a field in VASP, with no result, 2 runs: 61 to 9,209 s each on 16 vCPUs (AMD EPYC, Intel Xeon).", "r²SCAN+rVV10 elastic constants in VASP, 6 runs (100 atoms): 648 to 1,167 s each on 16 vCPUs (AMD EPYC, Intel Xeon).", "HSE06 levels in VASP, 4 runs (100 atoms): 166 to 250 s each on 16 vCPUs (AMD EPYC, Intel Xeon).", "r²SCAN optical spectrum in VASP, 4 runs (100 atoms): 793 to 1,062 s each on 16 vCPUs (AMD EPYC).", "r²SCAN response to a field in VASP, 2 runs (100 atoms): 3,186 to 4,561 s each on 16 vCPUs (AMD EPYC).", "r²SCAN+rVV10 force constants in VASP, 2 runs (100 atoms): 629 to 906 s each on 16 vCPUs (AMD EPYC, Intel Xeon)."]}